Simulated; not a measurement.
{"formula": "TbIr2Si2", "space_group": "P4/nmm", "property": "Mössbauer parameters", "of": {"nucleus": "193Ir"}, "method": {"name": "r²SCAN", "program": "our DFT code", "known_error": "These runs use's own PAW data, which differ from the ground state's."}, "notes": ["Spin–orbit coupling is left out, which can move the gradients at and beside Ir. In our tests it moved some heavy elements' by next to nothing, and Bi's in Bi₂Se₃ by over half.", "The remaining notes are on the crystal's structure and ground state.", "Tb is calculated as trivalent, with its 4f electrons held in the core, so their moment and levels are left out. Its PAW file is pslibrary's, regenerated with an added f projector that was set by agreement with VASP.", "The ground state's values with spin–orbit coupling are our DFT code's without it, plus the changes that VASP finds in r²SCAN, since our DFT code can't add it with our PAW files that hold 4f electrons in the core."], "caution": "Some of these results are doubtful; see the notes after them.", "values": {"sites": {"Ir1": {"isomer_shift_mm_per_s": 0.03, "quadrupole_splitting_mm_per_s": 1.88, "Vzz_1e21_V_per_m2": 12.2, "asymmetry": 0, "Vzz_axis": "along c"}, "Ir2": {"isomer_shift_mm_per_s": 1.42, "quadrupole_splitting_mm_per_s": -0.21}}, "mean_isomer_shift_mm_per_s": 0.72}, "structure": {"origin_choice": 2, "cell": {"a": 4.114, "c": 9.802}, "sites": [["Tb", "2c", 0.25, 0.25, 0.2543], ["Ir", "2a", 0.75, 0.25, 0], ["Ir", "2c", 0.25, 0.25, 0.6286], ["Si", "2b", 0.75, 0.25, 0.5], ["Si", "2c", 0.25, 0.25, 0.8696]], "relaxed_in": "r²SCAN", "starting_structure": "a calculated one from the Open Quantum Materials Database"}, "ground_state": {"method": "r²SCAN", "program": "our DFT code", "energy_above_hull_meV_per_atom": 29, "magnetic_order_without_4f_moments": "none"}, "notes_on_the_results": {"notes": ["The parameters are for atoms at rest. Velocities are for the γ ray of 73 keV. The splitting has the sign of eQVzz, for the ground level's tabulated quadrupole moment Q of +751 mb (Stone, IAEA, INDC(NDS)-0833, 2021). A site's number counts its element's sites in the structure's order.", "At Ir2, a coarser mesh of k-points changes the quadrupole splitting by 0.08 mm/s.", "So its gradient, in 10²¹ V/m², isn't given as a value: Vzz = −1.35 along c (towards a neighbouring Si) and η = 0.", "By Löwdin's projections in our DFT code, Ir1's d orbitals hold 8.10 electrons, and dxy + dx²−y² − (dxz + dyz)/2 − dz² is −0.20, with z along the axis of Vzz; Ir2's d orbitals hold 8.15 electrons, and dxy + dx²−y² − (dxz + dyz)/2 − dz² is −0.02, with z along the axis of Vzz. These counts move charge from anions to cations, so they compare only between sites with like neighbours, and to about 0.03 electron. A positive imbalance makes Vzz more positive, but uneven p orbitals, which aren't counted, often outweigh it.", "The isomer shift is against Ir metal, from the density at the nucleus by a straight line that is fitted to the measured shifts of 7 sites. So few sites make the known error itself unsure, and five of them are complex ions, which we calculated in salts of our own choice. Any hyperfine field from the 4f moments of Tb is left out.", "The remaining notes are on the crystal's structure and ground state.", "The crystal lies 29 meV per atom above another structure of this formula, a measured one (COD 1538571) in space group I4/mmm."]}, "run_times": {"this_property": ["Our DFT code, r²SCAN single point with electric field gradients (10 atoms, 2,352 k-points): 46 s on 4 vCPUs (Intel Xeon).", "Our DFT code, r²SCAN single point with electric field gradients on a coarser k-mesh as a check (10 atoms, 1,152 k-points): 23 s on 4 vCPUs (Intel Xeon).", "Our DFT code, r²SCAN single point (10 atoms, 576 k-points): 21 s on 4 vCPUs (AMD EPYC).", "Together these used 6.0 vCPU-minutes."]}}